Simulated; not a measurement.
{"film": "amorphous In–Ga–Zn oxide (In:Ga:Zn = 2:1:1)", "defect": "one added H", "method": "Plane-wave PAW DFT in VASP 6.6.1, with the potentials In_d, Ga_d_GW, Zn, O and H, at 450 eV, in a periodic amorphous cell of about 72 metal atoms, made self-consistent at the one k-point (¼, ¼, ¼). Each run begins with a rough one in PBEsol, which in a charged cell gives a BRMIX warning, as it starts from neutral atoms. Every run is a single point at a structure that r²SCAN relaxed in our DFT code, in a cell that a learned potential had quenched. A defect's structure is a minimum from a search about one site. It needn't be the lowest there, nor its charge the stable one. The cell has one defect for about 100 O, and a uniform background cancels any charge. Its O are matched to the perfect film's by the least movement, which also names any vacant site, and a distance from the defect is from the nearest of that site and its H. The O K edge is the absorption of X-rays by one O's 1s electron, in the dipole approximation, as the mean of three polarisations. The cell is made self-consistent, without spin, with a whole 1s electron or half of one taken from that O and from the cell, in the meta-GGA r²SCAN or LAK. With that density held, the empty levels are found at four special k-points. A line's energy is its level, plus the cost in total energy of the whole hole in the same functional, plus one constant for each method, which puts crystalline ZnO's highest peak at 537.6 eV, the median of seven published spectra, which span 1.1 eV. Lines are Gaussians, 1 eV wide at half height, and there are no vibrations or excitations of a second electron. Everything is for 528 to 548 eV. The edge is where the cross-section first reaches 0.25 Mb, the mean energy is weighted by it, and a peak is a maximum that stands out by 3% of the highest. An initial-state shift is the depth of r²SCAN's 1s level with no hole, less the mean in the perfect cell. For that, the levels of the half of the atoms that lie furthest from the defect are aligned with the perfect cell's. The O is the hydroxyl's, or at a vacancy the one within 4 Å whose level the vacancy changes most, up or down. It's compared with the O at the same site of the perfect film. A film's spectrum would be the mean over all its O. The initial-state shifts aren't corrected for the charged defect's periodic images or background. In, Ga and Zn count as bonded to O within 2.65, 2.35 and 2.5 Å, and to H within 2.45, 2.2 and 2.25, and H to O within 1.3.", "film's_making": "The film is modelled by 8 cubic, periodic and stoichiometric cells of 171 atoms, with no surface and no hydrogen of their own. A learned potential cooled each from a melt, at 10 K/ps from 1,900 to 700 K, at no pressure. r²SCAN relaxed the cells to zero pressure, though a cube keeps a shear stress of about 1 GPa, and aged them: it put a vacancy (neutral, and +2) or a proton at each O, or a hydride beside each metal atom, relaxed, undid that and relaxed again, and kept any form that was over 0.04 eV lower with no O–O or metal–metal bond. A wider search can still find lower ones. A sputtered or ALD film isn't made so, and its structure may differ.", "known_errors": "At three sites in r²SCAN with a whole hole, a 3×3×3 mesh in place of the four k-points changed the cross-section by 1% on average, and moved the edge and peaks by at most 0.1 eV, though a faint peak can come or go. No larger cell was tried, and no second code has repeated a spectrum.", "lab_check": "Six measured peaks of crystalline β-Ga₂O₃, In₂O₃ and Mg(OH)₂ were compared with our nearest ones. On the scale that we had fixed beforehand, from the highest peaks of ZnO and MgO, r²SCAN's with a whole hole were 1.0 eV off on average, or 30% of the peaks' spacing, which misses our bar of 15%. That matched different peaks of MgO, so after seeing the spectra we set the scale here on ZnO alone. On it the miss is 0.5 eV (15%) with a whole hole in either functional, which is no fresh test. Half a hole does as well on the oxides, but gives no separate first peak in the hydroxide. The heights weren't checked, and we found no measured spectrum of a film like these or of a defect.", "series": "O K edges: added H atoms in amorphous In–Ga–Zn oxide (In:Ga:Zn = 2:1:1)", "cell": {"name": "cell 2, site 155", "atoms_with_no_defect": "In36 Ga18 Zn18 O99", "side_Å": 13.01, "film's_density_g/cm³": 6.1}, "charge": "+1", "hydrogen_is": "a hydroxyl", "atoms_within_4_Å_of_the_defect_or_described_below,_by_their_numbers_in_this_cell,_xyz_in_Å": "H 171: 0.00 0.00 0.00; O 76: -0.25 0.91 0.26; O 127: 0.20 -1.46 -1.35; In 23: 1.20 2.12 -0.81; Ga 46: 0.83 -2.47 0.13; In 9: -1.90 1.41 -1.38; O 155: -0.25 -2.13 1.72; O 103: 2.26 -1.41 0.67; Ga 51: 0.70 -0.19 -2.69; In 15: -2.20 -1.31 1.24; In 8: 0.06 1.50 2.44; O 158: -2.94 0.08 -0.14; O 113: -0.19 1.51 -2.53; O 167: 2.25 0.67 -1.80; O 147: -2.01 -2.53 -0.49; O 110: 1.87 2.41 1.25; O 125: -1.54 -0.03 2.95; Ga 52: -1.42 -2.28 -2.22; O 151: 1.33 0.13 3.41; In 7: 3.63 -0.28 -0.44; Zn 70: 2.53 -1.28 2.55; O 146: -0.79 -1.02 -3.67; O 73: -2.73 2.89 -0.27; O 164: -0.59 3.38 2.02", "O": "atom 76", "is": "a hydroxyl's O", "neighbours_(and_how_many_O_each_metal_has)": "In at 2.18 Å (5 O), In at 2.28 Å (6 O), In at 2.38 Å (5 O); H at 0.977 Å", "from_the_defect_Å": 0.98, "in_the_perfect_film": "In at 2.07 Å (5 O), In at 2.15 Å (6 O), In at 2.17 Å (5 O)", "moved_from_there_Å": 0.12, "initial-state_shift_in_r²SCAN_eV": 1.18, "of_which_the_change_from_the_perfect_film_eV": 1.62, "absorption_in_the_perfect_film": {"cross-section_in_Mb_at_every_0.5_eV_from_528_eV": {"r²SCAN, whole hole": "0.00 0.00 0.00 0.01 0.04 0.11 0.21 0.39 0.63 0.83 0.91 0.86 0.77 0.62 0.54 0.56 0.62 0.67 0.71 0.76 0.81 0.80 0.72 0.56 0.41 0.35 0.35 0.33 0.31 0.35 0.38 0.40 0.39 0.36 0.31 0.28 0.29 0.32 0.35 0.37 0.39", "r²SCAN, half a hole": "0.00 0.00 0.01 0.02 0.07 0.14 0.25 0.41 0.59 0.81 0.95 1.01 0.92 0.72 0.63 0.65 0.73 0.75 0.80 0.89 0.99 1.05 0.94 0.69 0.55 0.51 0.47 0.41 0.41 0.44 0.45 0.46 0.44 0.39 0.33 0.33 0.35 0.37 0.39 0.42 0.42", "LAK, whole hole": "0.00 0.00 0.00 0.01 0.04 0.11 0.21 0.38 0.60 0.78 0.90 0.90 0.80 0.63 0.55 0.57 0.60 0.62 0.66 0.72 0.79 0.77 0.68 0.55 0.40 0.34 0.34 0.33 0.32 0.35 0.38 0.39 0.38 0.34 0.31 0.28 0.30 0.33 0.35 0.37 0.38"}, "peaks_in_eV_(and_Mb)": {"r²SCAN, whole hole": "533.0 (0.91), 538.2 (0.81), 543.7 (0.40)", "r²SCAN, half a hole": "533.5 (1.01), 538.5 (1.05), 543.3 (0.46)", "LAK, whole hole": "533.2 (0.91), 538.2 (0.79), 543.6 (0.39)"}, "edge_eV": {"r²SCAN, whole hole": 531.15, "r²SCAN, half a hole": 530.99, "LAK, whole hole": 531.16}, "mean_energy_eV": {"r²SCAN, whole hole": 538.12, "r²SCAN, half a hole": 538.22, "LAK, whole hole": 538.12}}, "absorption_with_the_defect": {"cross-section_in_Mb_at_every_0.5_eV_from_528_eV": {"r²SCAN, whole hole": "0.00 0.00 0.00 0.00 0.00 0.00 0.00 0.00 0.01 0.05 0.11 0.24 0.48 0.76 1.06 1.32 1.35 1.20 1.06 0.97 0.82 0.75 0.79 0.81 0.79 0.73 0.61 0.49 0.37 0.33 0.33 0.36 0.41 0.42 0.40 0.39 0.40 0.37 0.33 0.32 0.33", "r²SCAN, half a hole": "0.00 0.00 0.00 0.00 0.00 0.00 0.00 0.01 0.02 0.07 0.14 0.26 0.42 0.59 0.75 0.88 0.96 0.91 1.01 1.13 1.05 0.98 1.03 1.09 1.17 1.12 0.91 0.64 0.49 0.45 0.45 0.49 0.53 0.52 0.48 0.48 0.48 0.44 0.40 0.40 0.39", "LAK, whole hole": "0.00 0.00 0.00 0.00 0.00 0.00 0.00 0.00 0.01 0.04 0.10 0.21 0.43 0.72 1.05 1.38 1.45 1.25 1.07 0.96 0.80 0.70 0.71 0.76 0.76 0.72 0.62 0.51 0.39 0.33 0.32 0.32 0.37 0.42 0.42 0.41 0.40 0.37 0.33 0.31 0.32"}, "peaks_in_eV_(and_Mb)": {"r²SCAN, whole hole": "535.8 (1.37), 539.4 (0.82), 544.3 (0.42)", "r²SCAN, half a hole": "536.0 (0.96), 537.5 (1.13), 540.1 (1.17), 544.1 (0.53)", "LAK, whole hole": "535.8 (1.47), 539.6 (0.76), 544.7 (0.43)"}, "edge_eV": {"r²SCAN, whole hole": 533.52, "r²SCAN, half a hole": 533.46, "LAK, whole hole": 533.62}, "mean_energy_eV": {"r²SCAN, whole hole": 539.15, "r²SCAN, half a hole": 539.78, "LAK, whole hole": 539.15}}, "change_from_the_perfect_film_eV": {"edge": {"r²SCAN, whole hole": 2.37, "r²SCAN, half a hole": 2.47, "LAK, whole hole": 2.46}, "mean energy": {"r²SCAN, whole hole": 1.03, "r²SCAN, half a hole": 1.56, "LAK, whole hole": 1.03}}, "run_times": ["r²SCAN ground state, with core levels and field gradients, in VASP, 2 runs (171 to 172 atoms): 487 to 670 s each on 16 vCPUs (AMD EPYC).", "r²SCAN single point with a core hole, and its absorption at that density, in VASP, 2 runs (171 to 172 atoms): 1,575 to 2,114 s each on 16 vCPUs (AMD EPYC, Intel Xeon).", "r²SCAN single point with half a core hole, and its absorption at that density, in VASP, 2 runs (171 to 172 atoms): 1,743 to 2,219 s each on 16 vCPUs (Intel Xeon).", "LAK single point with a core hole, and its absorption at that density, in VASP, 2 runs (171 to 172 atoms): 3,368 to 3,371 s each on 16 vCPUs (AMD EPYC).", "LAK ground state, with core levels and field gradients, in VASP, 2 runs (171 to 172 atoms): 765 to 970 s each on 16 vCPUs (AMD EPYC)."]}